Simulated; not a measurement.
{"formula": "V6SiC3", "space_group": "P2_1/m", "property": "optical response and colour of a metal", "method": {"name": "r²SCAN", "program": "dft", "known_error": "In our tests on 21 metals, its reflectance near 633 nm missed the measured one by 4 percentage points in the median, but by 19 to 28 in copper, TiN and AuAl₂, and in an earlier test by 38 in VN."}, "notes": ["The spectrum is that of independent particles, without local fields or spin–orbit coupling. The free electrons' damping isn't calculated, but taken as 0.1 eV. The transitions between bands are smeared by 0.1 eV, and their lifetimes, which would smooth peaks and dips, are left out.", "A reflectance is a flat surface's at normal incidence, and the colour is that of its mirror reflection in daylight. They and ε are means over polarisations. The film is free-standing and has that mean ε, and the sunlight is AM1.5G. The sphere is far smaller than the wavelength, and a value for a range is a mean over photon energy.", "The lowest plasmon is taken as the first energy at which ε₁ rises through zero with an ε₂ under 2, or under 5 if that zero is sharp. The strongest peak of energy loss can lie far higher. Over 8 eV ε₁ often grazes zero, so the plasmon can be many eV wide, and another zero could have counted. Its energy hasn't been tested against measurement."], "structure": {"cell": {"a": 8.692, "b": 2.986, "c": 8.789, "beta": 108.61}, "sites": [["V", "2e", 0.012, 0.25, 0.3831], ["V", "2e", 0.1171, 0.25, 0.9517], ["V", "2e", 0.3478, 0.25, 0.533], ["V", "2e", 0.5802, 0.25, 0.9209], ["V", "2e", 0.7053, 0.25, 0.2477], ["V", "2e", 0.8049, 0.25, 0.7442], ["Si", "2e", 0.4335, 0.25, 0.2997], ["C", "2e", 0.039, 0.25, 0.152], ["C", "2e", 0.3421, 0.25, 0.9162], ["C", "2e", 0.8335, 0.25, 0.5075]], "relaxed_in": "r²SCAN", "starting_structure": "a calculated one from the Alexandria database"}, "values": {"unscreened_plasma_energy_of_free_electrons_eV": 2.64, "least_unscreened_plasma_energy_over_polarisations_eV": 2.24, "polarisation_of_plasmon_and_onset": "in the direction in which the crystal conducts best", "lowest_plasmon_eV": 22.44, "interband_onset_eV": null, "reflectance_percent": {"450 nm": 50, "550 nm": 55, "633 nm": 57, "650 nm": 57}, "permittivity_at_633_nm": {"ε1": -0.22, "ε2": 24}, "interband_ε2": {"0.5 eV": 77, "0.75 eV": 53, "1 eV": 39, "1.25 eV": 34, "1.5 eV": 30, "2 eV": 23, "3 eV": 14, "5 eV": 12}, "plasmonic_quality_−ε1/ε2_at_633_nm": 0.01, "colour_CIELAB": {"L*": 79, "a*": 0, "b*": 5, "C*": 5}, "sunlight_absorbed_by_an_opaque_piece_percent": 42, "daylight_through_a_10_nm_film_percent": 21, "width_of_hyperbolic_range_eV": 0.0, "absorption_of_a_small_sphere_in_water_um2_per_um3": {"400 to 700 nm": 14, "700 to 1350 nm": 4.4}, "mean_interband_ε2_from_800_to_2500_nm": 43}, "ground_state": {"method": "r²SCAN", "program": "dft", "energy_above_hull_meV_per_atom": 91, "magnetic_order": "none"}, "notes_on_the_results": {"notes": ["The free electrons' plasma energy is 2.64 eV (3.0 along b, 2.6 at 32° from c and 2.2 at 50° from a). The plasmon is given for light polarised in the direction in which the crystal conducts best. That polarisation's ε₁ first rises through zero at 1.11 eV, but with an ε₂ of 36 that is too damped to count as a plasmon. The lowest zero that is sharp, or has little loss, is the plasmon at 22.44 eV.", "For light polarised in the direction in which the crystal conducts best, the ε₂ of the transitions between bands is already over 1 at 0.3 eV, the lowest energy that is looked at, so no onset is given. A clear window, in which it stays under 1 just above the plasmon, is looked for only where the plasmon lies under 5 eV.", "At 633 nm, by axis, ε is −2.1 + 24i at 32° from a, 0.63 + 23i along b and 0.79 + 25i at 13° from c. Depending on the polarisation, the reflectance runs from 56 to 58%, a contrast of 2 points.", "The absorption of a small sphere of it in water has no strong, clear peak between 0.5 and 5 eV, but rises to 38 μm² per μm³ by 5 eV. The sphere's plasmon needs ε₁ near −3.5 and a small ε₂.", "From 2.54 eV to 3.52 eV, ε₁ is negative for one polarisation and positive for another, and that is the widest of several such stretches. But to count as hyperbolic it has to be larger in size than ε₂ in both, and no such range is 0.05 eV wide. Within that stretch it comes nearest at 2.96 eV, where ε is −1.6 + 14i at 15° from c and 1.6 + 14i at 34° from a."]}, "run_times": {"this_property": ["r²SCAN single point with independent-particle optics (20 atoms, 270 k-points, 135-point k-mesh for the optics, 228 bands, k·p interpolation between the k-points): 64 s on 16 vCPUs (AMD EPYC)."]}}